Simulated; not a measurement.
{"formula": "SrMn2S4", "space_group": "Fdd2", "property": "magnetic ordering temperature, exchange couplings and magnons", "method": {"name": "r²SCAN linear response, with a classical Monte Carlo", "program": "The DFT code and UppASD 6.0.2"}, "notes": ["The spins are turned slightly, with all the electrons free to relax, and the energy is mapped on E = −Σ J e·e over pairs of unit vectors, so a positive J favours parallel spins.", "The magnons are from linear spin-wave theory without anisotropy.", "The Curie–Weiss temperature is much rougher than an ordering temperature, and can have the wrong sign where couplings compete.", "A coupling's neighbours are the number of such pairs that an atom of its first site has, on average.", "With the same couplings, quantum spins S would have mean-field and Curie–Weiss temperatures (S + 1)/S times as large as these classical ones.", "The remaining notes are on the crystal's structure and ground state.", "r²SCAN can choose the wrong magnetic order, or give one to a crystal that really has none."], "caution": "The crystal's structure or ground state is in some doubt; see the notes after the results.", "values": {"neel_temperature_K": 88, "mean_field_temperature_K": 176, "curie_weiss_temperature_K": -256, "model_keeps_the_order": true, "magnon_bandwidth_meV": 24, "fastest_magnon_speed_km_per_s": 9.1, "slowest_magnon_speed_km_per_s": 5.6, "mean_spins_with_what_they_induce_μB": {"Mn": 3.9}, "chief_couplings": [{"pair": "Mn–Mn", "distance_Å": 3.5, "neighbours": 2, "spins": "opposed", "J_meV": -16.0}, {"pair": "Mn–Mn", "distance_Å": 3.52, "neighbours": 1, "spins": "opposed", "J_meV": -19.7}, {"pair": "Mn–Mn", "distance_Å": 4.07, "neighbours": 2, "spins": "parallel", "J_meV": -4.9}, {"pair": "Mn–Mn", "distance_Å": 5.45, "neighbours": 1, "spins": "opposed", "J_meV": -1.1}, {"pair": "Mn–Mn", "distance_Å": 6.58, "neighbours": 2, "spins": "opposed", "J_meV": -1.0}, {"pair": "Mn–Mn", "distance_Å": 6.84, "neighbours": 2, "spins": "parallel", "J_meV": -1.0}, {"pair": "Mn–Mn", "distance_Å": 6.84, "neighbours": 2, "spins": "parallel", "J_meV": 0.3}]}, "structure": {"cell": {"a": 11.177, "b": 14.021, "c": 7.877}, "sites": [["Sr", "8a", 0, 0, 0], ["Mn", "16b", 0.0977, 0.0984, 0.5883], ["S", "16b", 0.0503, 0.1249, 0.305], ["S", "16b", 0.111, 0.4172, 0.1168]], "relaxed_in": "r²SCAN", "starting_structure": "a calculated one from the Alexandria database"}, "ground_state": {"method": "r²SCAN", "program": "dft", "energy_above_hull_meV_per_atom": 40, "magnetic_order": "antiferromagnetic"}, "notes_on_the_results": {"notes": ["In this calculation it is an insulator.", "All of one atom's couplings add up to: Mn +45.6 meV. In such a sum each counts as positive where it favours this order. The model fades them out between 7 and 14 Å, and each sum is of the faded ones, though the chief couplings are given whole. In the model, parallel spins lie 56 meV per spin above this order, with the structure held.", "In the model this order is stable against every small turn, so no spiral, canting or other order lies lower.", "The response is on a k-mesh of 105 points, with a smearing of 0.05 eV.", "For Cr, Mn, Fe and Ni, r²SCAN's couplings are usually too strong (judging by Alaei et al., arXiv:2504.15764). Classical spins order too low, which partly hides that in the temperature.", "The remaining notes are on the crystal's structure and ground state.", "Without a U, the gap in r²SCAN of a compound with moments on an open d shell can be several times too narrow."]}, "run_times": {"this_property": ["r²SCAN single point (14 atoms, 48 k-points, spin-polarised, light settings): 20 s on 4 vCPUs (AMD EPYC).", "r²SCAN single point with exchange couplings (14 atoms, 105 k-points, spin-polarised): 11 min on 16 vCPUs (Intel Xeon).", "UppASD, classical Heisenberg Monte Carlo temperature scan with the model's ground state and spin waves (4 spins and 308 couplings per cell, supercells of some thousands of spins): 1.8 min on 2 vCPUs (AMD EPYC).", "Together these used 3.1 vCPU-hours."]}}